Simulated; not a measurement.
{"formula": "GdY7O12", "space_group": "I2_12_12_1", "property": "Mössbauer parameters", "of": {"nucleus": "155Gd"}, "method": {"name": "r²SCAN", "program": "dft", "known_error": "In our tests its isomer shifts missed 17 measured ones by 0.02 mm/s on average, of a range of 0.7."}, "notes": ["The parameters are for atoms at rest. Velocities are for the γ ray of 86.5 keV. The coupling is eQVzz, for the ground level's tabulated quadrupole moment Q of +1270 mb (Stone, IAEA, INDC(NDS)-0833, 2021).", "The isomer shift is against a source in SmPd₃, from the density at the nucleus by a straight line that is fitted to the measured shifts of 17 sites. Thirteen of those sites are in closely related silicides, and none is in an oxide. In our tests on three metals, Vzz was 0.4 to 1.6 times the measured one.", "Spin–orbit coupling is left out, which can move the gradients at and beside Gd. In our tests it moved some heavy elements' by next to nothing, and Bi's in Bi₂Se₃ by over half.", "The gradients are those of the magnetic state, whose order, uneven filling of the orbitals or slight distortion can give a site a gradient or an asymmetry that the structure's symmetry forbids.", "The remaining notes are on the crystal's structure and ground state.", "The gap in r²SCAN is typically 20 to 30% too narrow, by our tests.", "r²SCAN can choose the wrong magnetic order, or give one to a crystal that really has none."], "caution": "The crystal's structure or ground state is in some doubt; see the notes after the results.", "values": {"sites": {"Gd": {"isomer_shift_mm_per_s": 0.48, "quadrupole_coupling_mm_per_s": -6.49, "Vzz_1e21_V_per_m2": -14.8, "asymmetry": 0.53, "Vzz_axis": "at 46° to its shortest bond (to O)"}}}, "structure": {"cell": {"a": 10.63, "b": 10.633, "c": 10.639}, "sites": [["Gd", "4c", 0, 0.25, 0.2181], ["Y", "4a", 0.2832, 0, 0.25], ["Y", "4a", 0.7816, 0, 0.25], ["Y", "4b", 0.25, 0.2167, 0], ["Y", "4b", 0.25, 0.7176, 0], ["Y", "4c", 0, 0.25, 0.7174], ["Y", "8d", 0.0007, 0.4998, 0.9988], ["O", "8d", 0.0982, 0.1408, 0.8698], ["O", "8d", 0.0996, 0.3608, 0.3718], ["O", "8d", 0.1297, 0.4012, 0.6414], ["O", "8d", 0.1307, 0.0963, 0.139], ["O", "8d", 0.1404, 0.13, 0.5985], ["O", "8d", 0.1423, 0.3706, 0.0979]], "relaxed_in": "r²SCAN", "starting_structure": "a guess, made by putting other elements into another crystal's structure, and relaxing or resizing it with learned potentials"}, "ground_state": {"method": "r²SCAN", "program": "dft", "energy_above_hull_meV_per_atom": 1, "magnetic_order": "ferromagnetic", "kind_of_order_is_decided_in_this_method": false}, "notes_on_the_results": {"notes": ["No hyperfine field is given, since in our tests at Eu and Gd its contact part was 3 to 8 times the whole measured field.", "The remaining notes are on the crystal's structure and ground state.", "The magnetic order is undecided, since the lowest states are too close to rank with confidence.", "The gap depends on the order: in r²SCAN and on the same k-points, another state, with opposed spins and no net moment, has a gap that is 0.08 eV wider."]}, "run_times": {"this_property": ["r²SCAN single point with electric field gradients (40 atoms, 72 k-points, spin-polarised): 75 s on 16 vCPUs (AMD EPYC)."]}}